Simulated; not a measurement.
{"formula": "MgHgS2", "space_group": "I-42d", "property": "lattice thermal conductivity", "of": {"temperature_K": 300}, "method": {"name": "the phonons' Boltzmann equation with three-phonon, four-phonon and isotope scattering, and wave-like tunnelling between branches, on forces from r²SCAN", "program": "The DFT code, phono3py 4.13 and FourPhonon 1.3, with our own scripts for the force constants", "known_error": "In our test of r²SCAN near 300 K on 7 crystals with such strongly damped phonons, it was typically a factor of 1.4 from the measured value, and mostly too low."}, "notes": ["Mg and Hg are ordered here on sites with like surroundings, over which a real sample may mix them at random. The conductivity is the ordered model's. Scattering by disorder is left out, so the disordered alloy's may be several times lower, above all where it mixes unlike masses.", "The conductivity is a mean over directions, for the perfect lattice as it is at 0 K, whether or not that survives to this temperature.", "The force constants were fitted to the forces in 140 randomly displaced supercells, with Born charges found by perturbation theory with r²SCAN.", "The strongest bonds set the cubic forces' share, which says little of a loosely held atom.", "The carriers' medians are weighted by the heat that each mode carries, and that of the free path needn't be the product of the other two. These medians follow whichever modes still carry the heat, so more scattering can raise them.", "Branches are counted from the lowest at each wavevector.", "The phonons' mesh has 1,210 wavevectors, and a listed mode's share of the heat is that of all its equivalent wavevectors together. The modes nearest Γ also stand for the longer waves that the mesh misses, so their shares, and those of the lowest frequencies, depend on the mesh. The four-phonon rates are sampled at random, so the lifetime and share of a mode that is scattered mostly that way can be far off.", "Tunnelling between branches is in the conductivity, and is left out of the shares of the heat and of the medians.", "Wavevectors q are in the reciprocal axes of the conventional cell.", "The values leave out spin–orbit coupling.", "The remaining notes are on the crystal's structure and ground state.", "The gap in r²SCAN is typically 20 to 30% too narrow, by our tests."], "caution": "Some of these results are doubtful; see the notes after them.", "structure": {"cell": {"a": 5.772, "c": 11.639}, "sites": [["Mg", "4a", 0, 0, 0], ["Hg", "4b", 0, 0, 0.5], ["S", "8d", 0.2316, 0.25, 0.125]], "relaxed_in": "r²SCAN", "starting_structure": "a calculated one from the Alexandria database"}, "values": {"conductivity_W_per_m_K": 1.2, "conductivity_by_axis_W_per_m_K": {"a": 1.1, "b": 1.1, "c": 1.2}, "isotopically_pure_conductivity_W_per_m_K": 1.2, "conductivity_in_100_nm_grains_W_per_m_K": 0.84, "conductivity_by_axis_within_one_100_nm_grain_W_per_m_K": {"a": 0.85, "b": 0.85, "c": 0.83}, "frequency_below_which_heat_is_carried_in_100_nm_grains_cm-1": {"50%": 50, "90%": 272}, "percent_of_heat_by_the_lowest_three_branches_in_100_nm_grains": 37, "lattice_thermal_diffusivity_mm2_per_s": 0.75, "isochoric_heat_capacity_MJ_per_m3_K": 1.55, "heat_carriers": {"median_free_path_nm": 14, "median_speed_km_per_s": 1.6, "median_lifetime_ps": 9.4, "percent_of_heat_capacity_that_carries_half_the_heat": 0.71}, "frequency_below_which_heat_is_carried_cm-1": {"50%": 28, "90%": 174}, "percent_of_heat_by_frequency_cm-1": {"0 to 50": 64, "50 to 100": 7, "100 to 150": 17, "150 to 200": 3, "200 to 250": 1, "250 to 300": 1, "300 to 350": 4, "over 350": 2}, "percent_of_heat_by_branch": {"1": 22, "2": 18, "3": 15, "4": 5, "5": 5, "6": 3, "7 to 24": 32}, "modes_that_carry_the_most_heat": [{"branch": 3, "at": "q = (1/11, 0, 0)", "equivalent_wavevectors": 4, "frequency_cm-1": 20, "speed_km_per_s": 3.5, "lifetime_ps": 44, "percent_of_heat": 6.8}, {"branch": 1, "at": "q = (1/11, 0, 0)", "equivalent_wavevectors": 4, "frequency_cm-1": 9, "speed_km_per_s": 1.6, "lifetime_ps": 160, "percent_of_heat": 5.4}, {"branch": 2, "at": "q = (1/11, 0, 0)", "equivalent_wavevectors": 4, "frequency_cm-1": 11, "speed_km_per_s": 1.9, "lifetime_ps": 120, "percent_of_heat": 5.2}, {"branch": 3, "at": "q = (0, 0, 1/5)", "equivalent_wavevectors": 2, "frequency_cm-1": 21, "speed_km_per_s": 3.3, "lifetime_ps": 45, "percent_of_heat": 3.4}, {"branch": 1, "at": "q = (0, 0, 1/5)", "equivalent_wavevectors": 2, "frequency_cm-1": 11, "speed_km_per_s": 1.9, "lifetime_ps": 130, "percent_of_heat": 3.2}, {"branch": 2, "at": "q = (0, 0, 1/5)", "equivalent_wavevectors": 2, "frequency_cm-1": 11, "speed_km_per_s": 1.9, "lifetime_ps": 130, "percent_of_heat": 3.2}, {"branch": 1, "at": "q = (1/11, 0, 1/5)", "equivalent_wavevectors": 8, "frequency_cm-1": 11, "speed_km_per_s": 1.3, "lifetime_ps": 86, "percent_of_heat": 3.2}, {"branch": 2, "at": "q = (1/11, 0, 1/5)", "equivalent_wavevectors": 8, "frequency_cm-1": 19, "speed_km_per_s": 2.0, "lifetime_ps": 31, "percent_of_heat": 2.7}], "heat_capacity_weighted_anharmonic_linewidth_percent_of_frequency": 4.0, "cubic_forces_at_classical_thermal_displacements_percent_of_harmonic": 25, "four_phonon_percent_of_heat_carrying_phonons_scattering": 33, "tunnelling_percent_of_conductivity": 13}, "ground_state": {"method": "r²SCAN", "program": "dft", "energy_above_hull_meV_per_atom": 36, "magnetic_order": "none"}, "notes_on_the_results": {"notes": ["The conductivity would be 61% higher without four-phonon scattering, and unchanged in the relaxation-time approximation.", "Our own correction for the longest sound waves, which phono3py's mesh samples poorly, gives 14% of the conductivity.", "The grains' walls are taken to scatter every phonon. The conductivity in grains includes 0.15 W/(m K) of tunnelling, which was calculated again with the walls' scattering added to the modes' widths. The values by axis within one grain include tunnelling.", "Tunnelling isn't calculated again for the mean values without four-phonon scattering and with one isotope of each element, but is held at 0.15 W/(m K).", "By the fitted force constants, the lowest optical mode at Γ is 35 cm⁻¹, moving the atoms mostly perpendicular to c, with 91% of its kinetic energy on Hg; and the lowest mode of the waves that double the cell, at the zone-boundary point q = (0, 0, 1), is 24 cm⁻¹, moving the atoms mostly perpendicular to c, with 94% of its kinetic energy on Hg. Under 40 cm⁻¹ the fit can be off by tens of cm⁻¹, and can hide a weak instability. A mode can be low because its atoms are heavy, so these shares needn't show which atom is held most loosely.", "At 300 K its phonons are strongly damped. Heat then also shifts their frequencies, which is left out, and can change the value by a third or more.", "A separate calculation of its harmonic spectrum, by frozen waves, found no imaginary mode at its own wavevectors."]}, "run_times": {"this_property": ["Drawing of randomly displaced supercells: 1 s on 4 vCPUs (AMD EPYC).", "r²SCAN single point, 80 runs: from 6 s (32 atoms, 12 k-points) to 28 s (40 atoms, 12 k-points) on 16 vCPUs, summing to 16 min.", "r²SCAN single point, 64 runs: from 14 s (24 atoms, 9 k-points) to 41 s (40 atoms, 6 k-points) on 4 vCPUs (Intel Xeon), summing to 28 min.", "r²SCAN DFPT permittivity and Born charges with their ground state (8 atoms, 75 k-points, further k-points of its own for the field's response): 57 s on 4 vCPUs (Intel Xeon).", "phono3py and FourPhonon, phonon Boltzmann transport with three-phonon scattering and randomly sampled four-phonon processes, after a fit of force constants to given forces (8 atoms, 1,210 three-phonon q-points): 2.7 min on 16 vCPUs (Intel Xeon).", "Together these used 6.8 vCPU-hours."]}}